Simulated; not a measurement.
{"formula": "Cs2LiCr(CN)6", "space_group": "Fm-3m", "property": "dielectric response", "method": {"name": "r²SCAN finite displacements for the vibrations and the Born charges, by forces and Berry phases, and HSE06 perturbation theory for the electronic permittivity, at 0 K, in its magnetic order and averaged over that order's domains", "program": "dft", "known_error": "In our tests of this method on magnetic insulators in which HSE06 gave a value, most of them with a U, the electronic permittivity was typically 5% from the measured one (12 crystals, whose mean errors reached 10%), and the static one typically 7% (15, many measured at room temperature, whose mean errors reached 21%)."}, "notes": ["Perturbation theory here doesn't take r²SCAN with spin, so the electronic permittivity is HSE06's, on the same structure.", "The indices and the reflectance, at normal incidence, hold well below the gap and above the vibrations, and the polarisability is by Clausius and Mossotti's relation.", "Tensors have x along a and y in the plane of a and b, and a Born tensor is that of the atom at its site's listed position, with a row for each direction of the field.", "The listed frequencies are harmonic, at Γ and transverse, with each degenerate set given once, and a negative one is imaginary. Stability away from Γ wasn't calculated.", "The remaining notes are on the crystal's structure and ground state.", "r²SCAN can choose the wrong magnetic order, or give one to a crystal that really has none."], "caution": "Some of these results are doubtful; see the notes after them.", "values": {"static_permittivity": null, "electronic_permittivity": 2.46, "ionic_permittivity": null, "refractive_index": 1.57, "principal_refractive_indices": [1.569, 1.569, 1.569], "birefringence": 0.0, "reflectance_below_the_gap": 0.049, "electronic_polarisability_Å3_per_formula_unit": 24.4, "static_permittivity_tensor": null, "electronic_permittivity_tensor": [[2.46, 0, 0], [0, 2.46, 0], [0, 0, 2.46]], "born_charges_e": [{"site": "Cs", "mean": 1.26}, {"site": "Li", "mean": 1.45}, {"site": "Cr", "mean": 1.25}, {"site": "C", "mean": -0.15, "tensor": [[-0.21, 0, 0], [0, -0.13, 0], [0, 0, -0.13]]}, {"site": "N", "mean": -0.72, "tensor": [[-0.89, 0, 0], [0, -0.63, 0], [0, 0, -0.63]]}], "infrared_active_frequencies_cm-1": [29, 169, 313, 378, 475, 2188], "permittivity_that_each_adds": null, "other_optical_frequencies_cm-1": [-46, 28, 121, 188, 267, 353, 367, 390, 403, 2194, 2194], "highest_polar_longitudinal_frequency_cm-1": 2189}, "structure": {"cell": {"a": 10.765}, "sites": [["Cs", "8c", 0.25, 0.25, 0.25], ["Li", "4a", 0, 0, 0], ["Cr", "4b", 0.5, 0.5, 0.5], ["C", "24e", 0.3106, 0, 0], ["N", "24e", 0.2026, 0, 0]], "relaxed_in": "r²SCAN", "starting_structure": "a calculated one from the Materials Project"}, "ground_state": {"method": "r²SCAN", "program": "dft", "energy_above_hull_meV_per_atom": 163, "magnetic_order": "antiferromagnetic"}, "notes_on_the_results": {"notes": ["The static permittivity is too unsure to count as a result. A vibration at Γ is imaginary, at 46i cm⁻¹, so in r²SCAN the crystal would distort, unless zero-point motion or heat holds it. The ions' response holds only at a minimum. Moving the atoms along the vibration at 46i cm⁻¹ would lower the space group to I4/m, R-3 or C2/m, or further, depending on how its components are combined. As calculated, the static permittivity would be 14.6.", "The lowest optical vibration's kinetic energy is 75% N and 25% C, and the highest one's 55% C and 45% N.", "The structure's symmetry forbids piezoelectricity.", "For comparison, the crystal was relaxed again and calculated wholly in PBEsol, with a U of 2.8 eV on Cr. Its volume there is 1.1% smaller. Its gap on the k-mesh is then 3.34 eV. That gives a mean electronic permittivity of 2.65 and no firm static one, with the lowest vibration at 50i cm⁻¹. That relaxation, and any run in PBEsol with phonons or Berry phases, count in this record's times, but not in its values.", "The remaining notes are on the crystal's structure and ground state.", "Without a U, the gap in r²SCAN of a compound with moments on an open d shell can be several times too narrow."]}, "run_times": {"this_property": ["r²SCAN finite-difference Γ-point phonons with their ground state (32 atoms, 36 k-points, spin-polarised): 5.7 min on 16 vCPUs (Intel Xeon).", "r²SCAN single point with Berry-phase polarisation, 19 runs (32 atoms, 48 k-points, spin-polarised): 13 to 56 s each on 16 vCPUs, summing to 9.3 min.", "HSE06 single point (32 atoms, 8 k-points, spin-polarised): 41 s on 16 vCPUs (Intel Xeon).", "HSE06 DFPT permittivity and Born charges with their ground state (32 atoms, 8 k-points, further k-points of its own for the field's response, spin-polarised): 5.5 min on 32 vCPUs (Intel Xeon).", "PBEsol+U single point (32 atoms, 3×3×3 k-mesh, spin-polarised): 23 s on 4 vCPUs (Intel Xeon).", "PBEsol+U relaxation, 2 runs (32 atoms, spin-polarised): 13 s (3×3×3 k-mesh, 6 steps) and 26 s (64 k-points, 2 steps) on 16 vCPUs (Intel Xeon).", "PBEsol+U single point with band energies, 2 runs (32 atoms, 64 k-points, spin-polarised): 23 s (bands at 15 k-points) and 36 s (bands at 29 k-points) on 16 vCPUs (Intel Xeon).", "PBEsol+U DFPT Γ-point phonons, permittivity and Born charges with their ground state (32 atoms, 3×3×3 k-mesh, further k-points of its own for the field's response, spin-polarised): 2.6 min on 16 vCPUs (Intel Xeon).", "Together these used 8.2 vCPU-hours."]}}